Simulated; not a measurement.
{"formula": "Cu3PS4", "space_group": "I-42m", "property": "refractive index and optical absorption", "method": {"name": "r²SCAN by independent particles, moved to HSE06's gap, without excitons, local fields, phonons or spin–orbit coupling", "program": "dft", "known_error": "In our tests on 54 crystals with direct gaps over 1.2 eV, it missed the refractive index measured below the gap by 3% on average, while Abbe numbers were about a quarter too high, and absorption near the edge was often only half the measured."}, "notes": ["The onsets share the error of HSE06's gap. In our tests on 80 compounds of Cu or Ag, HSE06 missed the measured gap by 0.35 eV on average, and was usually too narrow.", "Coordinates of k are in the reciprocal axes of the conventional cell.", "The remaining notes are on the crystal's structure and ground state.", "r²SCAN puts Cu's and Ag's filled d levels too high, so such a compound's gap is typically 0.6 to 1.1 eV too narrow, and can close."], "structure": {"cell": {"a": 5.188, "c": 10.201}, "sites": [["Cu", "2a", 0, 0, 0], ["Cu", "4d", 0, 0.5, 0.25], ["P", "2b", 0, 0, 0.5], ["S", "8i", 0.232, 0.232, 0.3805]], "relaxed_in": "r²SCAN", "starting_structure": "a calculated one from the Open Quantum Materials Database"}, "values": {"refractive_index_at_long_wavelengths": 2.83, "electronic_permittivity": 8.0, "refractive_index_at_589_nm": 3.17, "refractive_index_at_589_nm_by_polarisation": {"across c": 3.16, "along c": 3.19}, "birefringence_at_long_wavelengths": 0.031, "birefringence_at_589_nm": 0.027, "abbe_number": null, "onset_of_direct_absorption_at_1_per_μm_eV": 2.38, "onset_above_band_gap_eV": 0.25, "onset_of_direct_absorption_at_10_per_μm_eV": 2.66, "direct_absorption_at_589_nm_per_μm": 0, "efficiency_of_an_ideal_solar_cell_0.5_μm_thick_by_direct_absorption_percent": 13.2}, "ground_state": {"method": "r²SCAN", "program": "dft", "energy_above_hull_meV_per_atom": 6, "magnetic_order": "none"}, "notes_on_the_results": {"notes": ["Every transition is moved up by 0.91 eV, which makes the least direct gap 2.27 eV, as in HSE06. The band gap in HSE06 is 2.13 eV, and without phonons nothing is absorbed between the two.", "The transition across r²SCAN's least direct gap, at the zone-boundary point k = (0.5, 0.5, 0), is forbidden or nearly so: its Kane energy 2|p|²/m is under 0.01 eV. The first transition at that point whose mean Kane energy is 1 eV or more lies 1.26 eV higher.", "Some polarisation reaches 1 per μm at 2.35 eV, and at 2.49 eV all of them do, a spread of 0.14 eV. By axis, it is first reached at 2.35 eV across c and 2.49 eV along c.", "Up to 9 eV, the mean ε₂, smoothed, has peaks of 5.9 at 3.0 eV, 14 at 4.3 eV and 8.0 at 8.0 eV.", "The mean index rises by 0.5355 from 656 to 486 nm, for an Abbe number of 4.1, which doesn't count, since the crystal absorbs at or near those wavelengths.", "Sunlight (AM1.5G) offers 12.0 mA/cm² above the band gap of 2.13 eV, of which a film 500 nm thick on a mirror, with no reflection at its front, absorbs 7.9 by direct transitions. With only the radiative loss of a perfect absorber with that gap, a film's efficiency would be 13.2%.", "The remaining notes are on the crystal's structure and ground state.", "The crystal lies 6 meV per atom above another structure of this formula, a measured one (COD 8104123) in space group Pmn2_1."]}, "run_times": {"this_property": ["HSE06 single point with band energies (8 atoms, 147 k-points, bands at 3 k-points): 36 s on 16 vCPUs (AMD EPYC).", "r²SCAN single point with independent-particle optics, 2 runs (8 atoms, 128 k-points): 9 s (1 k-point for the optics, 12 empty bands) and 66 s (29 empty bands) on 4 vCPUs (AMD EPYC).", "Together these used 15 vCPU-minutes."]}}